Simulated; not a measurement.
{"title": "CH₂F₂ breaking its C–F bond, on bare Si(100), with buckled dimers (p(2×2))", "sort": "an etchant's dissociation", "process": "chemical etching, by neutral molecules or atoms in a vacuum, with no ions, light or solvent", "equation": "the surface + CH₂F₂(g) → CH₂F (on 1 Si) + F (on 1 Si)", "notation": "A star marks an atom that is bound to the rest of the solid, a dot a dangling bond, and (g) one molecule or atom in the gas.", "surface": "bare Si(100), with buckled dimers (p(2×2)).", "molecules": ["CH₂F₂, difluoromethane"], "series": [{"series": "A molecule breaks one of its bonds on a bare surface (the surface: bare Si(100), with buckled dimers (p(2×2)))", "what_changes": "the etchant", "here": "CH₂F₂"}, {"series": "A molecule breaks one of its bonds on a bare surface (the etchant: CH₂F₂)", "what_changes": "the surface and its site", "here": "bare Si(100), with buckled dimers (p(2×2))"}], "method": {"slab": "The slab was cut from the bulk crystal, with 7 atomic layers and an H-capped back. The lowest 2 layers and their H are held. For this record DFT relaxed all but the 32 held atoms of the slab's 72 (Si₅₆H₁₆), in a periodic cell of 10.87 by 10.87 Å at 90° (1.18 nm²) that is 25 Å high. The cell's sides and the held atoms' places were set beforehand, with our DFT code, another plane-wave PAW code.", "dft": "Plane-wave PAW DFT in VASP 6.6.1, with a cutoff of 500 eV, a 2×2 mesh of k-points shifted from Γ by 0.5 and 0.5 of a step, Gaussian smearing of 0.01 eV and a dipole correction. Each gas is one molecule in a box, at the same cutoff. The PAW datasets are VASP's C_GW_new, F_GW_new, H_GW and Si, whose projectors are applied in real space on slabs. Structures were converged on r²SCAN+rVV10's own forces, to 0.03 eV/Å unless a doubt says otherwise, by our optimiser, in which a learned potential only chooses the next point. Each energy is then a single point from a fresh start, with its total moment held at a whole number. Where a closed shell on a slab had orbitals that polarise easily, or a narrow gap, a start with opposed moments was tried too, and a triplet if that won, if the gap was narrow or, in r²SCAN+rVV10, if one atom had filled and empty levels close together. A molecule with a small gap was tried at other total moments. Other methods began from r²SCAN+rVV10's moments, and on a slab kept an open shell's total. The lowest state is given, and that search can miss a lower one. The values in HSE06-D3(BJ), rev-vdW-DF2 and RPBE are such single points on r²SCAN+rVV10's structures, and not those methods' own minima or saddles. RPBE has no dispersion term, so can put a state that dispersion binds, as it does a large adsorbed molecule, far too high. Short launches in RPBE start each run, seed its spins, and print the charges of r²SCAN+rVV10's orbitals, which they then hold still. Their energies and forces, of which VASP can warn, aren't used. HSE06's exact exchange is on VASP's coarser grid (PRECFOCK = Fast), which by an estimate puts about 1% of such cases off by 0.02 to 0.05 eV, or over 10% of a small value.", "search": "Paths were searched with the potential PET-MAD (PET-MAD-S 1.6, learned from r²SCAN without spin), with D3(BJ) added. From 8 choices of reacting atoms it relaxed 112 poses with the bonds half made, tried to climb from 16 of them to saddles, and drove the bonds from 10 other starts, and found 13 paths, repeats included. The choices were of these sorts: with only F drawn to Si; with F drawn to Si and C to Si. 3 of the lowest paths were then tried in DFT. The record gives one that runs downhill from the gas if there is one, and otherwise the lowest, preferring those without side reactions. Each saddle has a negative curvature in DFT, and was followed down on both sides. A lower path, or another reaction altogether, may exist. Any barrier between the gas and the path's start wasn't searched for in DFT. Beside those counts, a second search from 40 new starts, with another learned potential, offered DFT no further path. The lowest product was sought from poses of the whole gas, and then by 216 relaxations in another learned potential, with the fragments set down at random sites or as in like cases' products. DFT relaxed 4 of the forms that those searches gave. The times that are listed leave out those searches' runs on the potentials.", "zero_point_terms": "They are harmonic, from the vibrations of 11 atoms at and around the reacting bonds, with all the others held. DFT's are from central differences of 0.03 Å, which soften the turning of an X–H, so that a free H₂'s or HF's reads up to about 200i cm⁻¹. "}, "known_errors": ["This sort of step hasn't been checked against measurements. Where 17 saddles from the same search were set against experiments, mostly for small molecules on silicon and metals, r²SCAN+rVV10's energy from the gas was off by 0.38 eV on average (70% of their mean size), and too low in 16. These checks, and any counts of repeated searches, are from calculations in our DFT code, another code. The quickest 26 of 28 steps that were searched afresh in both codes had the same sort of outcome, though in one a search found only a part of the path. Their r²SCAN+rVV10 barriers and other energies differed by a mean 0.018 eV (under 2%), and by at most 0.05 eV but for two reaction energies (0.13 and 0.28 eV), whose searches probably found different products. The other 2 weren't compared.", "In a random 44 steps with a whole barrier, a harder search from another seed moved that by a mean 0.04 eV (3%), and lowered no highest saddle by over 0.05 eV, but in two it found only a barrier 0.3 or 0.5 eV (5 or 48%) higher. Of eight with a partial or stray path, it lowered one by 1.05 eV (75% of those barriers' mean). Of 11 with no barrier, it gave a saddle in one. ", "Energies are electronic ones, extrapolated to no smearing, with no zero-point, thermal or entropy terms and no spin–orbit coupling. They hold for this slab and coverage, and the slab's size wasn't varied for this case.", "The usual search tries only some starts, at nearby pairs of sites, so for a dissociation it can miss a much easier route, such as an attack from another side or by a farther atom."], "doubts": ["The p(2×2) buckling stands in for the real face's closely related c(4×2)."], "reacting_bonds": {"mechanism_searched": "One C–F bond parts. The halves were drawn towards open atoms of the surface, but are free to end anywhere, or to part further.", "site_and_mechanism": "with F drawn to Si and C to Si", "bonds_to_break": ["F76–C73"], "pairs_that_the_search_drew_together": ["Si50–F76", "Si53–C73"]}, "outcome": "One saddle was found on the path. The lowest product found with no other bond of the gas parted is another form of CH₂F (on 1 Si) + F (on 1 Si).", "values": [{"quantity": "barrier", "definition": "The energy of the saddle less that of the path's start.", "eV": {"r²SCAN+rVV10": 0.19, "HSE06-D3(BJ)": 0.36, "rev-vdW-DF2": 0.22, "RPBE": 0.34}, "agreement": "The slab's 3 methods with dispersion span 0.17 eV, or 89% of r²SCAN+rVV10's value.", "zero_point_term_to_add_eV": {"r²SCAN+rVV10": -0.05}}, {"quantity": "saddle's energy from the gas", "definition": "The energy of the saddle less that of the reactants apart. It's negative where the saddle lies below the gas's level.", "eV": {"r²SCAN+rVV10": -0.1, "HSE06-D3(BJ)": 0.13, "rev-vdW-DF2": -0.02, "RPBE": 0.55}, "agreement": "The slab's 3 methods with dispersion disagree on the sign, and span 0.23 eV. RPBE, without dispersion, has the opposite sign to r²SCAN+rVV10.", "zero_point_term_to_add_eV": {"r²SCAN+rVV10": -0.03}}, {"quantity": "reverse barrier", "definition": "The energy of the saddle less that of the path's end.", "eV": {"r²SCAN+rVV10": 3.01, "HSE06-D3(BJ)": 3.04, "rev-vdW-DF2": 2.83, "RPBE": 3.01}, "agreement": "The slab's 3 methods with dispersion span 0.21 eV, or 7% of r²SCAN+rVV10's value.", "zero_point_term_to_add_eV": {"r²SCAN+rVV10": -0.01}}, {"quantity": "largest rise", "definition": "Each method's own largest rise from one state to a later one, between the reactants and the products, among the states that it calculated. In r²SCAN+rVV10 it's from the path's start to the saddle.", "eV": {"r²SCAN+rVV10": 0.19, "HSE06-D3(BJ)": 0.36, "rev-vdW-DF2": 0.22, "RPBE": 0.55}, "agreement": "The slab's 3 methods with dispersion span 0.17 eV, or 89% of r²SCAN+rVV10's value.", "zero_point_term_to_add_eV": {"r²SCAN+rVV10": -0.05}}, {"quantity": "adsorption energy", "definition": "The energy of the path's start less that of the reactants apart. It's negative where the gas binds, before it reacts. Only places near the reacting sites were searched.", "eV": {"r²SCAN+rVV10": -0.29, "HSE06-D3(BJ)": -0.22, "rev-vdW-DF2": -0.24, "RPBE": 0.21}, "agreement": "The slab's 3 methods with dispersion agree on the sign, and span 0.07 eV, or 24% of r²SCAN+rVV10's value. RPBE, without dispersion, has the opposite sign to r²SCAN+rVV10.", "zero_point_term_to_add_eV": {"r²SCAN+rVV10": 0.02}}, {"quantity": "reaction energy", "definition": "The energy of the path's end less that of the reactants apart. It's negative where the step releases energy. The product is the minimum in which this path ends, and may not be the lowest.", "eV": {"r²SCAN+rVV10": -3.11, "HSE06-D3(BJ)": -2.9, "rev-vdW-DF2": -2.85, "RPBE": -2.46}, "agreement": "The slab's 3 methods with dispersion agree on the sign, and span 0.26 eV, or 8% of r²SCAN+rVV10's value. RPBE, without dispersion, has the same sign as r²SCAN+rVV10.", "zero_point_term_to_add_eV": {"r²SCAN+rVV10": -0.01}}, {"quantity": "reaction energy to the lowest product found", "definition": "The energy of the same bond's splitting, to the lowest product of a separate search over sites and conformers, which a learned potential proposed and DFT relaxed. No path to that product was calculated. This case's series take this value. In it C73 is bonded to H75, H74, F77 and Si53; F76 is bonded to Si50.", "eV": {"r²SCAN+rVV10": -3.47, "HSE06-D3(BJ)": -3.3, "rev-vdW-DF2": -3.18, "RPBE": -2.76}, "agreement": "The slab's 3 methods with dispersion agree on the sign, and span 0.29 eV, or 8% of r²SCAN+rVV10's value. RPBE, without dispersion, has the same sign as r²SCAN+rVV10."}], "rate_constants": {"about": "log₁₀ of rates in s⁻¹ over one saddle at one site, by harmonic transition-state theory. Each takes its method's energies, and r²SCAN+rVV10's quantum vibrations of the atoms that the zero-point terms cover, with those under 50 cm⁻¹ raised to that. The spread is that of the methods with dispersion. It isn't the whole error, since tunnelling, other paths, anharmonic motion and the other atoms' entropy are left out. None is given where a barrier is too low for the theory, or from a molecule that the method binds by under 3kT. They haven't been checked against measurements, and aren't rates of growth or etching.", "tables": [{"of": "From the gas over the saddle. It's for a free site and an ideal gas at 1 Torr, and holds while adsorbed molecules mostly desorb again. None is given where they would mostly fill the site.", "rates": [{"celsius": 25, "log10_per_second": {"r²SCAN+rVV10": 3.3, "HSE06-D3(BJ)": -0.6, "rev-vdW-DF2": 2.0, "RPBE": -7.7}, "spread_in_decades": 3.9}, {"celsius": 250, "log10_per_second": {"r²SCAN+rVV10": 2.8, "HSE06-D3(BJ)": 0.5, "rev-vdW-DF2": 2.0, "RPBE": -3.5}, "spread_in_decades": 2.3}, {"celsius": 600, "log10_per_second": {"r²SCAN+rVV10": 2.8, "HSE06-D3(BJ)": 1.4, "rev-vdW-DF2": 2.3, "RPBE": -1.0}, "spread_in_decades": 1.4}]}, {"of": "From the path's start over the saddle. The molecule can desorb instead, so this doesn't rank gases by how readily they react.", "rates": [{"celsius": 25, "log10_per_second": {"r²SCAN+rVV10": 9.7, "HSE06-D3(BJ)": 6.9, "rev-vdW-DF2": 9.1, "RPBE": null}, "spread_in_decades": 2.8}, {"celsius": 250, "log10_per_second": {"r²SCAN+rVV10": 10.8, "HSE06-D3(BJ)": 9.2, "rev-vdW-DF2": 10.5, "RPBE": null}, "spread_in_decades": 1.6}, {"celsius": 600, "log10_per_second": {"r²SCAN+rVV10": 11.5, "HSE06-D3(BJ)": null, "rev-vdW-DF2": null, "RPBE": null}}]}, {"of": "Backwards from the path's end over the saddle. ", "rates": [{"celsius": 25, "log10_per_second": {"r²SCAN+rVV10": -37.9, "HSE06-D3(BJ)": -38.3, "rev-vdW-DF2": -34.8, "RPBE": -37.9}, "spread_in_decades": 3.5}, {"celsius": 250, "log10_per_second": {"r²SCAN+rVV10": -15.9, "HSE06-D3(BJ)": -16.1, "rev-vdW-DF2": -14.1, "RPBE": -15.9}, "spread_in_decades": 2.0}, {"celsius": 600, "log10_per_second": {"r²SCAN+rVV10": -4.2, "HSE06-D3(BJ)": -4.3, "rev-vdW-DF2": -3.2, "RPBE": -4.2}, "spread_in_decades": 1.1}]}]}, "notes": ["HSE06-D3(BJ)'s values, and any that build on them, are less sure for the path's end, where r²SCAN+rVV10's gap is under 0.3 eV, since exact exchange on so few k-points can open a false gap."], "states": {"about": "All of these are r²SCAN+rVV10's, unless a key names another method. An atom's number is its place in the cell, and a bonded neighbour is any atom within about 1.3 times the sum of the covalent radii, which at a saddle can be a mere contact. Energies count from the surface before the step, with any arriving gas far away. An imaginary wavenumber is from DFT's curvature along a direction that the optimiser's model gave, so its size is roughly a lower limit. Stiff vibrations are the harmonic ones above 1300 cm⁻¹, of the atoms around the reacting bonds alone. A slab's gap and edges are those of the whole thin slab at its k-points, surface states and underside included, so they aren't the material's own. Those points omit Γ, so they can overstate even the slab's gap, and serve only to compare states. Where a molecule has no bound empty level, its LUMO is a state of its box. The dipole is the whole cell's, and is positive where its positive end is on top. Bader's charges are left out where their basins were doubtful, and on a slab with covalent bonds between like atoms, where their signs can mislead. Hirshfeld's are on another scale, and are usually several times smaller. ", "in_order": [{"state": "the surface before the step", "is": "a minimum", "bonded_neighbours_Å": {"Si50": "Si53 2.34, Si42 2.38, Si41 2.38", "Si53": "Si44 2.33, Si45 2.33, Si50 2.34"}, "hirshfeld_charges_e": {"Si50": -0.08, "Si53": 0.1}, "gap_eV": {"r²SCAN+rVV10": 0.44, "HSE06-D3(BJ)": 0.8}, "band_edges_from_the_vacuum_eV": {"r²SCAN+rVV10": {"highest_filled": -5.35, "lowest_empty": -4.91}, "HSE06-D3(BJ)": {"highest_filled": -5.51, "lowest_empty": -4.71}}, "dipole_e_Å": -0.23}, {"state": "the arriving gas", "is": "a molecule of CH₂F₂", "lengths_Å": {"F76–C73": 1.36}, "stiff_vibrations_per_cm": [1437, 1518, 3028, 3103], "bonded_neighbours_Å": {"C73": "H74 1.09, H75 1.09, F76 1.36, F77 1.36", "F76": "C73 1.36"}, "hirshfeld_charges_e": {"C73": 0.13, "F76": -0.12}, "homo_lumo_gap_eV": {"r²SCAN+rVV10": 8.4, "HSE06-D3(BJ)": 9.16}}, {"state": "the path's start", "is": "a minimum", "energy_eV": -0.29, "lengths_Å": {"F76–C73": 1.42, "Si50–F76": 3.44, "Si53–C73": 3.19}, "stiff_vibrations_per_cm": [1407, 1494, 3037, 3133], "bonded_neighbours_Å": {"Si50": "Si53 2.36, Si42 2.39, Si41 2.39", "Si53": "F76 2.26, Si44 2.35, Si45 2.35, Si50 2.36", "C73": "H74 1.09, H75 1.09, F77 1.34, F76 1.42", "F76": "C73 1.42, Si53 2.26"}, "hirshfeld_charges_e": {"Si50": -0.09, "Si53": 0.11, "C73": 0.14, "F76": -0.05}, "gap_eV": {"r²SCAN+rVV10": 0.53, "HSE06-D3(BJ)": 0.89}, "dipole_e_Å": -0.22, "other_bonds_since_the_reactants": "Si53–F76 formed"}, {"state": "the saddle", "is": "a saddle", "energy_eV": -0.1, "lengths_Å": {"F76–C73": 1.73, "Si50–F76": 3.34, "Si53–C73": 3.05}, "imaginary_wavenumber_per_cm": 417, "stiff_vibrations_per_cm": [1482, 3087, 3249], "bonded_neighbours_Å": {"Si50": "Si42 2.39, Si41 2.39, Si53 2.40", "Si53": "F76 1.81, Si45 2.36, Si44 2.36, Si50 2.40", "C73": "H75 1.09, H74 1.09, F77 1.29, F76 1.73", "F76": "C73 1.73, Si53 1.81"}, "hirshfeld_charges_e": {"Si50": -0.1, "Si53": 0.12, "C73": 0.17, "F76": -0.08}, "gap_eV": {"r²SCAN+rVV10": 0.51, "HSE06-D3(BJ)": 0.86}, "dipole_e_Å": -0.03}, {"state": "the path's end", "is": "a minimum", "energy_eV": -3.11, "lengths_Å": {"F76–C73": 4.1, "Si50–F76": 3.35, "Si53–C73": 5.13}, "stiff_vibrations_per_cm": [1444, 3007, 3069], "bonded_neighbours_Å": {"Si50": "Si42 2.38, Si41 2.38, Si53 2.45", "Si53": "F76 1.62, Si44 2.37, Si45 2.37, Si50 2.45", "C73": "H75 1.10, H74 1.10, F77 1.40, Si56 1.91", "F76": "Si53 1.62"}, "hirshfeld_charges_e": {"Si50": -0.08, "Si53": 0.16, "C73": -0.05, "F76": -0.21}, "gap_eV": {"r²SCAN+rVV10": 0.26, "HSE06-D3(BJ)": 0.56}, "dipole_e_Å": -0.29, "other_bonds_since_the_reactants": "Si53–F76 and Si56–C73 formed"}]}, "structures": {"about": "Positions in Å of the reacting groups and the atoms that hold them, with the vacuum along +z. The minima and saddles are r²SCAN+rVV10's. The slab is periodic in its plane, so two bonded atoms may be printed a cell apart.", "the path's start": "Si41 4.24 6.80 13.76; Si42 6.79 9.35 13.76; Si44 6.64 4.10 13.74; Si45 9.49 6.94 13.74; Si50 5.86 7.73 15.24; Si53 7.46 6.12 14.59; Si56 11.34 2.25 15.19; C73 9.06 4.52 16.83; H74 9.97 4.91 16.36; H75 8.66 3.61 16.39; F76 8.07 5.52 16.69; F77 9.25 4.37 18.15", "the saddle": "Si41 4.25 6.80 13.77; Si42 6.79 9.34 13.77; Si44 6.66 4.12 13.73; Si45 9.47 6.94 13.73; Si50 5.88 7.71 15.27; Si53 7.55 6.04 14.77; Si56 11.32 2.28 15.16; C73 9.33 4.27 16.49; H74 10.11 4.81 15.96; H75 8.77 3.46 16.03; F76 8.11 5.49 16.40; F77 9.48 4.18 17.78", "the path's end": "Si41 4.25 6.82 13.79; Si42 6.77 9.33 13.79; Si44 6.68 4.16 13.76; Si45 9.44 6.91 13.76; Si50 5.89 7.70 15.27; Si53 7.61 5.99 14.95; Si56 11.37 2.23 14.90; C73 11.08 2.66 16.74; H74 10.33 3.45 16.84; H75 10.76 1.79 17.32; F76 8.12 5.47 16.40; F77 12.29 3.12 17.28"}, "run_times": ["search for the step's paths with the learned potential PET-MAD and D3(BJ) (77 atoms): 2,546 s on 16 vCPUs (AMD EPYC).", "starts for a second search with the learned potential PET-MAD and D3(BJ) (77 atoms): 329 s on 8 vCPUs (AMD EPYC).", "searches for saddles and their ends with a learned potential, and not DFT (77 atoms): 43 s on one shared H100.", "r²SCAN+rVV10 relaxation in VASP, with the learned potential PET-MAD choosing the steps, 8 runs (72 to 77 atoms): 361 to 1,083 s each on 32 vCPUs (AMD EPYC, Intel Xeon).", "r²SCAN+rVV10 single point in VASP, after a rough start in RPBE, 11 runs (72 to 77 atoms): 475 to 1,636 s each on 32 vCPUs (AMD EPYC, Intel Xeon).", "r²SCAN+rVV10 relaxation of a molecule in VASP, with the learned potential PET-MAD choosing the steps (5 atoms): 182 s on 8 vCPUs (AMD EPYC).", "r²SCAN+rVV10 single point of a molecule in VASP, after a rough start in RPBE (5 atoms): 83 s on 8 vCPUs (Intel Xeon).", "r²SCAN+rVV10 search for saddles and their ends in VASP, with the learned potential PET-MAD choosing the steps (77 atoms): 7,164 s on 32 vCPUs (Intel Xeon).", "rev-vdW-DF2 single point in VASP, after a rough start in RPBE, 5 runs (72 to 77 atoms): 199 to 1,135 s each on 16 vCPUs (AMD EPYC, Intel Xeon).", "RPBE single point in VASP, after a rough start in RPBE, 5 runs (72 to 77 atoms): 149 to 737 s each on 16 vCPUs (AMD EPYC, Intel Xeon).", "HSE06-D3(BJ) single point in VASP, after a rough start in RPBE, 5 runs (72 to 77 atoms): 460 to 873 s each on 32 vCPUs (AMD EPYC).", "rev-vdW-DF2 single point of a molecule in VASP, after a rough start in RPBE (5 atoms): 37 s on 8 vCPUs (AMD EPYC).", "RPBE single point of a molecule in VASP, after a rough start in RPBE (5 atoms): 20 s on 8 vCPUs (AMD EPYC).", "HSE06-D3(BJ) single point of a molecule in VASP, after a rough start in RPBE (5 atoms): 31 s on 8 vCPUs (AMD EPYC).", "r²SCAN+rVV10 force constants by finite differences in VASP, 4 runs (72 to 77 atoms): 1,636 to 4,951 s each on 32 vCPUs (AMD EPYC).", "r²SCAN+rVV10 force constants by finite differences in VASP (5 atoms): 788 s on 8 vCPUs (AMD EPYC)."]}